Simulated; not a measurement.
{"formula": "TlGdS2", "space_group": "P6_3/mmc", "property": "relaxed structure and formation energy", "method": {"name": "r²SCAN+rVV10", "program": "our DFT code"}, "notes": ["A learned potential took the relaxation's first steps, and DFT finished it. No distortion of lower symmetry was looked for, except any that an order of spins or orbitals brings, so the crystal may be unstable against one.", "The values with spin–orbit coupling rest on a further run, with no atom moved and the spins started along c. All the others leave it out. In our tests on six compounds, our DFT code and VASP differed by 0.01 eV per atom on average in the coupling's effect on the formation energy.", "The hull is built from a list of measured and predicted phases of these elements, in the same method. Most of those were relaxed by a learned potential and then loosely by DFT, which in a few left the potential's cell as it was.", "Without spin–orbit coupling, which lowers free atoms of Tl, Pb, Bi and Po, the cohesive energy is too high.", "Its gap is called direct or indirect in the zone of the magnetic cell, which is twice as large as the crystal's primitive cell and folds its bands.", "The gap in r²SCAN+rVV10 is typically 20 to 30% too narrow, by our tests.", "With spin–orbit coupling a gap in r²SCAN+rVV10 is usually too narrow, so it needn't be nearer the real one than the gap without.", "r²SCAN+rVV10 can choose the wrong magnetic order, or give one to a crystal that really has none."], "caution": "Some of these results are doubtful; see the notes after them.", "values": {"formation_energy_eV_per_atom": -1.692, "energy_above_hull_meV_per_atom": 0, "cohesive_energy_eV_per_atom": 4.89, "band_gap_eV": 1.72, "gap_is_direct": false, "least_direct_gap_eV": 1.9, "density_g_per_cm3": 6.73, "volume_Å3_per_atom": 26.26, "magnetic_order": "antiferromagnetic", "kind_of_order_is_decided_in_this_method": true, "net_moment_μB_per_formula_unit": 0.0, "formation_energy_with_spin_orbit_eV_per_atom": -1.653, "band_gap_with_spin_orbit_eV": 1.53, "dimensions_of_bonding": 3, "is_polar": false, "nearest_neighbours_Å": {"Gd–S": 2.77, "Tl–S": 3.22}, "neighbours": {"Tl": "6 S at 3.22 Å [TlS₆ trigonal prism]", "Gd": "6 S at 2.77 Å [GdS₆ octahedron, angles 87 to 93°]", "S": "3 Gd at 2.77 Å and 3 Tl at 3.22 Å"}, "lowest_mixture_of_other_formulas": [{"formula": "Tl3GdS3", "space_group": "P2_1/m", "share_of_atoms": 0.583, "formation_energy_eV_per_atom": -1.152, "structure_is_by_analogy": true}, {"formula": "Gd2S3", "space_group": "Pnma", "share_of_atoms": 0.417, "formation_energy_eV_per_atom": -2.392, "structure_is_from": "the Materials Project"}], "energy_above_that_mixture_meV_per_atom": -23}, "structure": {"cell": {"a": 4.03, "c": 14.935}, "sites": [["Tl", "2c", "1/3", "2/3", 0.25], ["Gd", "2a", 0, 0, 0], ["S", "4f", "1/3", "2/3", 0.6009]], "relaxed_in": "r²SCAN+rVV10", "before_relaxation": {"source": "a calculated one from the Alexandria database", "space_group": "P6_3/mmc", "cell": {"a": 4.074, "c": 15.054}, "sites": [["Tl", "2c", "1/3", "2/3", 0.25], ["Gd", "2a", 0, 0, 0], ["S", "4f", "1/3", "2/3", 0.5995]]}}, "notes_on_the_results": {"notes": ["Through its 6 S, Tl shares edges with 6 Tl and 6 Gd, and corners with 6 Gd. Through its 6 S, Gd shares edges with 6 Tl and 6 Gd, and corners with 6 Tl.", "The formation energy is relative to hcp Tl, ferromagnetic hcp Gd and orthorhombic S₈.", "Another structure of this formula, one from the Materials Project in space group R-3m, lies 1 meV per atom below the crystal, which counts as a tie, and has nearly the same volume."], "on_the_method": {"known_error": "On compounds with a large volume per atom in our tests, it missed measured formation enthalpies by 0.06 eV per atom and volumes by 1.7% on average. Its competing phases and elements may have used any of our builds. Put on one zero, their energies agreed within 0.13 meV per atom in nine of ten, but about one magnetic run in fifty ended in another state."}}, "run_times": {"relaxation_and_ground_state": ["The learned potential PET-OMat, first guess at the structure, which DFT may not use (8 atoms): 6 s on 4 vCPUs (AMD EPYC).", "Our DFT code, r²SCAN+rVV10 single point, 8 runs (spin-polarised): from 11 s (8 atoms, 96 k-points, light settings) to 28 s (16 atoms, 36 k-points, light settings) on 4 vCPUs (Intel Xeon), summing to 2.5 min.", "Our DFT code, r²SCAN+rVV10 single point, 2 runs (32 atoms, 24 k-points, spin-polarised, light settings): 20 to 28 s each on 16 vCPUs (Intel Xeon).", "Our DFT code, r²SCAN+rVV10 relaxation (8 atoms, 72 k-points, spin-polarised, 6 steps): 48 s on 4 vCPUs (Intel Xeon).", "Our DFT code, r²SCAN+rVV10 relaxation, 3 runs (spin-polarised): from 4 s (8 atoms, 243 k-points, 3 steps) to 20 s (16 atoms, 150 k-points, 2 steps) on 16 vCPUs, summing to 33 s.", "Our DFT code, r²SCAN+rVV10 single point with band energies, 4 runs (16 atoms, spin-polarised): from 10 s (16 k-points, bands at 15 k-points) to 36 s (150 k-points, bands at 72 k-points) on 16 vCPUs (Intel Xeon), summing to 89 s.", "Our DFT code, r²SCAN+rVV10+SOC single point with band energies, 2 runs (16 atoms, 16 k-points): 18 s (with a search for the band edges over many further k-points) and 43 s (bands at 15 k-points) on 16 vCPUs (Intel Xeon).", "Together these used 75 vCPU-minutes."]}}